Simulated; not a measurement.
{"formula": "Y2NiPd", "space_group": "P2_1/m", "property": "optical response and colour of a metal", "method": {"name": "r²SCAN", "program": "dft", "known_error": "In our tests on 21 metals, its reflectance near 633 nm missed the measured one by 4 percentage points in the median, but by 19 to 28 in copper, TiN and AuAl₂, and in an earlier test by 38 in VN."}, "notes": ["The spectrum is that of independent particles, without local fields or spin–orbit coupling. The free electrons' damping isn't calculated, but taken as 0.1 eV. The transitions between bands are smeared by 0.1 eV, and their lifetimes, which would smooth peaks and dips, are left out.", "A reflectance is a flat surface's at normal incidence, and the colour is that of its mirror reflection in daylight. They and ε are means over polarisations. The film is free-standing and has that mean ε, and the sunlight is AM1.5G. The sphere is far smaller than the wavelength, and a value for a range is a mean over photon energy.", "The lowest plasmon is taken as the first energy at which ε₁ rises through zero with an ε₂ under 2, or under 5 if that zero is sharp. The strongest peak of energy loss can lie far higher. Over 8 eV ε₁ often grazes zero, so the plasmon can be many eV wide, and another zero could have counted. Its energy hasn't been tested against measurement."], "caution": "The crystal's structure or ground state is in some doubt; see the notes after the results.", "structure": {"cell": {"a": 5.515, "b": 4.358, "c": 7.521, "beta": 110.16}, "sites": [["Y", "2e", 0.2181, 0.25, 0.434], ["Y", "2e", 0.2266, 0.25, 0.927], ["Ni", "2e", 0.6543, 0.25, 0.2898], ["Pd", "2e", 0.6602, 0.25, 0.7885]], "relaxed_in": "r²SCAN", "starting_structure": "a calculated one from the Alexandria database"}, "values": {"unscreened_plasma_energy_of_free_electrons_eV": 4.3, "least_unscreened_plasma_energy_over_polarisations_eV": 3.27, "polarisation_of_plasmon_and_onset": "in the direction in which the crystal conducts best", "lowest_plasmon_eV": 11.66, "interband_onset_eV": null, "reflectance_percent": {"450 nm": 53, "550 nm": 53, "633 nm": 57, "650 nm": 58}, "permittivity_at_633_nm": {"ε1": -4.4, "ε2": 18}, "interband_ε2": {"0.5 eV": 29, "0.75 eV": 34, "1 eV": 25, "1.25 eV": 28, "1.5 eV": 24, "2 eV": 17, "3 eV": 9.9, "5 eV": 6.2}, "plasmonic_quality_−ε1/ε2_at_633_nm": 0.25, "colour_CIELAB": {"L*": 79, "a*": 2, "b*": 2, "C*": 3}, "sunlight_absorbed_by_an_opaque_piece_percent": 41, "daylight_through_a_10_nm_film_percent": 28, "width_of_hyperbolic_range_eV": 0.0, "absorption_of_a_small_sphere_in_water_um2_per_um3": {"400 to 700 nm": 20, "700 to 1350 nm": 5.8}, "mean_interband_ε2_from_800_to_2500_nm": 28}, "ground_state": {"method": "r²SCAN", "program": "dft", "energy_above_hull_meV_per_atom": 21, "magnetic_order": "none"}, "notes_on_the_results": {"notes": ["The free electrons' plasma energy is 4.30 eV (5.2 along b, 4.3 along c and 3.3 perpendicular to the bc plane). The plasmon is given for light polarised in the direction in which the crystal conducts best. With the transitions between bands, the lowest plasmon lies at 11.66 eV, where that polarisation's ε₁ rises through zero and ε₂, with the free electrons' part, is 0.93.", "For light polarised in the direction in which the crystal conducts best, the ε₂ of the transitions between bands is already over 1 at 0.3 eV, the lowest energy that is looked at, so no onset is given. A clear window, in which it stays under 1 just above the plasmon, is looked for only where the plasmon lies under 5 eV.", "At 633 nm, depending on the polarisation, the reflectance runs from 56 to 59%, a contrast of 3 points.", "The absorption of a small sphere of it in water has no strong, clear peak between 0.5 and 5 eV, but rises to 78 μm² per μm³ by 5 eV. The sphere's plasmon needs ε₁ near −3.5 and a small ε₂.", "From 0.49 eV to 1.34 eV, ε₁ is negative for one polarisation and positive for another. But to count as hyperbolic it has to be larger in size than ε₂ in both, and no such range is 0.05 eV wide. Within that stretch it comes nearest at 0.64 eV, where ε is −52 + 32i along b and 13 + 43i perpendicular to the bc plane.", "The remaining notes are on the crystal's structure and ground state.", "Another structure of this formula, one from OQMD in space group P2_1/m too but with its atoms arranged differently, lies 9 meV per atom below the crystal."]}, "run_times": {"this_property": ["r²SCAN single point with independent-particle optics (8 atoms, 336 k-points, 168-point k-mesh for the optics, 149 bands, k·p interpolation between the k-points): 1.9 min on 4 vCPUs (Intel Xeon)."]}}